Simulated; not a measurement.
{"formula": "TaV6Mo5", "space_group": "Cmmm", "property": "plasma frequency and Fermi velocity", "method": {"name": "r²SCAN", "program": "The DFT code and BoltzTraP2 26.3.1", "known_error": "In our tests on 28 metals, its plasma frequencies missed the measured ones by 13% in the median and were mostly too high, most of all in the magnets Fe and FeSn, at 1.7 and 2.6 times the measured."}, "notes": ["BoltzTraP2 interpolated the bands from 9936 irreducible k-points. The sums over the Fermi surface are at 300 K, without spin–orbit coupling. The plasma frequency is Drude's, unscreened. All electrons are taken to have one mean free path λ, which isn't calculated. Correlations that make electrons heavier are left out."], "structure": {"cell": {"a": 4.354, "b": 12.987, "c": 6.155}, "sites": [["Ta", "2a", 0, 0, 0], ["V", "4l", 0, 0.5, 0.2553], ["V", "8n", 0, 0.1694, 0.2532], ["Mo", "2d", 0, 0, 0.5], ["Mo", "4i", 0, 0.3346, 0], ["Mo", "4j", 0, 0.3329, 0.5]], "relaxed_in": "r²SCAN", "starting_structure": "a calculated one from the Alexandria database"}, "values": {"plasma_frequency_eV": 6.19, "rms_fermi_velocity_1e5_m_per_s": 4.78, "resistivity_times_mean_free_path_1e-16_ohm_m2": 6.98, "lowest_plasma_frequency_eV": 5.45, "highest_plasma_frequency_eV": 7.0, "resistivity_times_mean_free_path_along_best_axis_1e-16_ohm_m2": 5.75, "resistivity_times_mean_free_path_along_worst_axis_1e-16_ohm_m2": 8.43}, "ground_state": {"method": "r²SCAN", "program": "dft", "energy_above_hull_meV_per_atom": 42, "magnetic_order": "none"}, "notes_on_the_results": {"notes": ["The plasma frequency is 7.00 eV along c, 6.02 along a and 5.45 along b, with a root mean square of 6.19. On their own k-mesh, these sums have 0.93 states per eV and atom at the Fermi level.", "The resistivity times λ is 5.75 × 10⁻¹⁶ Ω m² along c, 7.30 along a and 8.43 along b, with a harmonic mean of 6.98."]}, "run_times": {"this_property": ["r²SCAN single point with band energies, 23 runs (12 atoms, 270 k-points): from 12 s (bands at 88 k-points) to 64 s (bands at 1,104 k-points) on 16 vCPUs (AMD EPYC), summing to 11 min.", "BoltzTraP2, band interpolation and Boltzmann transport, 4 runs (12 atoms): from 7 s (12 bands, 88 irreducible k-points) to 20 s (13 bands, 1,296 irreducible k-points) on 4 vCPUs (AMD EPYC), summing to 44 s.", "BoltzTraP2, band interpolation and Boltzmann transport, 2 runs (12 atoms, 13 bands): 45 s (3,531 irreducible k-points) and 5.0 min (9,936 irreducible k-points) on 32 vCPUs.", "Together these used 6.1 vCPU-hours."]}}